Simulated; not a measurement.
{"formula": "LaIr2GaP", "space_group": "P4/nmm", "property": "surface energy and work function", "of": {"face": "(0 0 1)", "terminations": ["P, with 2 Ir at 1.33 Å beneath it as cut", "La, with Ir at 1.02 Å beneath it as cut"]}, "method": {"name": "r²SCAN on a slab", "program": "dft", "known_error": "In our r²SCAN tests, work functions were 0.2 eV too low on average and up to 0.7 (37 faces of 16 crystals), and five elements' mean surface energies within 21% of measurement; compounds' are untested."}, "notes": ["The surface stress is rough: in our test on one face of a metal, it went from 0.8 to 1.9 N/m with the mesh and the thickness.", "The cut breaks 23.5 La–Ir (3.32 Å), 23.5 La–P (3.18 Å) and 5.9 Ir–P (2.30 Å) bonds per nm², for the two new faces together.", "The slab's two sides differ, so its energy and stress are their means, and any pair of numbers is in the order of the terminations.", "The slab is bare and stoichiometric. A learned potential (PET-OMat) chose its cut and starting positions, from which r²SCAN relaxed it, with its middle held. A reconstruction may have been missed, and no other thickness was tried.", "The values leave out spin–orbit coupling."], "structure": {"origin_choice": 2, "cell": {"a": 4.122, "c": 10.404}, "sites": [["La", "2c", 0.25, 0.25, 0.2507], ["Ir", "2a", 0.75, 0.25, 0], ["Ir", "2c", 0.25, 0.25, 0.6507], ["Ga", "2b", 0.75, 0.25, 0.5], ["P", "2c", 0.25, 0.25, 0.872]], "relaxed_in": "r²SCAN", "starting_structure": "a guess, made by putting other elements into another crystal's structure, and relaxing or resizing it with learned potentials", "slab": {"atoms": 20, "thickness_A": 20.8, "surface_cell": {"a": 4.12, "b": 4.12, "gamma": 90.0}}}, "values": {"mean_surface_energy_J_per_m2": 1.4, "work_function_eV": [4.74, 2.16], "mean_tensile_surface_stress_averaged_over_directions_N_per_m": 2.1, "outer_atoms_move_out_from_slab_middle_A": [{"P": -0.19}, {"La": -0.13}]}, "ground_state": {"method": "r²SCAN", "program": "dft", "energy_above_hull_meV_per_atom": 23, "magnetic_order": "none"}, "run_times": {"this_property": ["The learned potential PET-OMat, first guess at the structure, which DFT may not use (10 atoms): 9 s on 4 vCPUs (AMD EPYC).", "The learned potential PET-OMat, screening and relaxations of candidate slabs, 3 runs (at most 112 atoms): from 27 s (1 face) to 4.0 min (13 faces) on 16 vCPUs (AMD EPYC), summing to 5.7 min.", "r²SCAN relaxation in a fixed cell, 3 runs (cell with vacuum): from 42 s (20 atoms, 81 k-points, 5 steps) to 2.3 min (50 atoms, 28 k-points, 6 steps) on 16 vCPUs (Intel Xeon), summing to 3.9 min.", "r²SCAN single point, 6 runs: from 21 s (10 atoms, 1,372 k-points) to 1.8 min (20 atoms, 196 k-points, cell with vacuum) on 16 vCPUs (Intel Xeon), summing to 6.0 min.", "Together these used 4.2 vCPU-hours.", "These runs were for 3 cuts of its faces together."]}}